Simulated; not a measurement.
{"formula": "MgIn2O4", "space_group": "Fd-3m", "property": "surface energy and band edges", "of": {"face": "(3 1 1)", "terminations": ["2 O (out of 3 O), with O at 0.11 Å beneath it as cut", "O (out of 3 O), with In at 0.62 Å beneath it as cut"]}, "method": {"name": "r²SCAN on a slab", "program": "dft"}, "notes": ["The cut shares one plane's atoms unevenly between the two sides, and a face that ends in a whole plane can have very different values.", "The cut breaks 12.1 In–O (2.18 Å) and 4.5 Mg–O (2.03 Å) bonds per nm², for the two new faces together.", "The slab's two sides differ, so its energy and stress are their means, and any pair of numbers is in the order of the terminations.", "The slab is bare and stoichiometric. A learned potential (PET-OMat) chose its cut.", "The remaining notes are on the crystal's structure and ground state.", "The gap in r²SCAN is typically 20 to 30% too narrow, by our tests."], "caution": "Some of these results are doubtful; see the notes after them.", "values": {"mean_surface_energy_J_per_m2": null, "ionisation_energy_eV": null, "electron_affinity_eV": null}, "structure": {"origin_choice": 2, "cell": {"a": 8.944}, "sites": [["Mg", "8a", 0.125, 0.125, 0.125], ["In", "16d", 0.5, 0.5, 0.5], ["O", "32e", 0.2561, 0.2561, 0.2561]], "relaxed_in": "r²SCAN", "starting_structure": "a calculated one from the Alexandria database", "slab": {"atoms": 84, "thickness_A": 16.2, "surface_cell": {"a": 6.32, "b": 10.95, "gamma": 106.8}}}, "ground_state": {"method": "r²SCAN", "program": "dft", "energy_above_hull_meV_per_atom": 39, "magnetic_order": "none"}, "notes_on_the_results": {"notes": ["As cut, the slab has an electric field inside, from a polar cut or from charge that passes between its sides, and it wasn't relaxed. Another termination of this face needn't have one. Such a field tilts a slab's levels, and makes its energy depend on its thickness. So its figures are unreliable, and none is given as a value.", "The remaining notes are on the crystal's structure and ground state.", "Another structure of this formula, one from the Materials Project in space group Imma, lies 6 meV per atom below the crystal."], "on_the_method": {"known_error": "None applies, since it gives no value."}}, "run_times": {"this_property": ["The learned potential PET-OMat, first guess at the structure, which DFT may not use (14 atoms): 7 s on 4 vCPUs (Intel Xeon).", "The learned potential PET-OMat, screening and relaxations of candidate slabs, 3 runs (at most 128 atoms): from 58 s (1 face) to 5.5 min (8 faces) on 16 vCPUs (AMD EPYC), summing to 9.0 min.", "r²SCAN relaxation in a fixed cell, 7 runs (cell with vacuum): from 25 s (56 atoms, 6 k-points, 5 steps) to 8.8 min (168 atoms, 12 k-points, 5 steps) on 16 vCPUs (Intel Xeon), summing to 20 min.", "r²SCAN single point, 13 runs: from 20 s (56 atoms, 12 k-points, cell with vacuum) to 9.4 min (168 atoms, 25 k-points, cell with vacuum) on 16 vCPUs, summing to 36 min.", "r²SCAN single point, 5 runs: from 15 s (14 atoms, 96 k-points) to 2.5 min (14 atoms, 1,125 k-points) on 4 vCPUs (Intel Xeon), summing to 4.3 min.", "r²SCAN single point with band energies, 3 runs (cell with vacuum): from 91 s (84 atoms, 12 k-points, bands at 16 k-points) to 15 min (168 atoms, 25 k-points, bands at 14 k-points) on 16 vCPUs (Intel Xeon), summing to 20 min.", "r²SCAN single point with band energies (14 atoms, 4×4×4 k-mesh, bands at 1 k-point): 7 s on 4 vCPUs (Intel Xeon).", "HSE06 single point (14 atoms, 4×4×4 k-mesh): 12 s on 16 vCPUs (AMD EPYC).", "HSE06 single point, 3 runs (4 k-points, cell with vacuum): from 53 s (56 atoms) to 12 min (112 atoms) on 16 vCPUs (Intel Xeon), summing to 16 min.", "Together these used 27 vCPU-hours.", "These runs were for 5 cuts of its faces together."]}}